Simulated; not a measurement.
{"formula": "TaPd2Cu", "space_group": "I4/mmm", "property": "relaxed structure and formation energy", "method": {"name": "r²SCAN", "program": "dft", "known_error": "On alloys and other crystals with few anions or none in our tests, it missed measured formation enthalpies by 0.05 eV per atom and volumes by 1.5% on average. Its competing phases and elements may have used any of our builds. Put on one zero, their energies agreed within 0.13 meV per atom in nine of ten, but about one magnetic run in fifty ended in another state."}, "notes": ["A learned potential took the relaxation's first steps, and DFT finished it. No distortion of lower symmetry was looked for, except any that an order of spins or orbitals brings, so the crystal may be unstable against one.", "The values with spin–orbit coupling rest on a further run, with no atom moved. All the others leave it out.", "The hull is built from a list of measured and predicted phases of these elements, in the same method. Most of those were relaxed by a learned potential and then loosely by DFT, which in a few left the potential's cell as it was.", "In our tests the cohesive energies of 22 transition metals missed by 0.4 eV per atom on average, and a compound carries its elements' errors in proportion.", "The states at the Fermi level are averaged over about 0.1 eV.", "The formation energy is relative to bcc Ta, fcc Pd (ferromagnetic in r²SCAN, unlike the real metal; the moments lower that metal by about 10 meV per Pd atom) and fcc Cu.", "Our list of phases has no other structure of this formula, so none was compared."], "structure": {"cell": {"a": 3.867, "c": 7.765}, "sites": [["Ta", "2a", 0, 0, 0], ["Pd", "4d", 0, 0.5, 0.25], ["Cu", "2b", 0, 0, 0.5]], "relaxed_in": "r²SCAN", "before_relaxation": {"source": "a calculated one from the Alexandria database", "space_group": "I4/mmm", "cell": {"a": 3.904, "c": 7.847}, "sites": [["Ta", "2a", 0, 0, 0], ["Pd", "4d", 0, 0.5, 0.25], ["Cu", "2b", 0, 0, 0.5]]}}, "values": {"formation_energy_eV_per_atom": -0.317, "energy_above_hull_meV_per_atom": 26, "cohesive_energy_eV_per_atom": 5.33, "band_gap_eV": 0.0, "states_at_fermi_level_per_eV_per_atom": 0.44, "unenhanced_sommerfeld_coefficient_mJ_per_K2_per_mol_of_atoms": 1.05, "density_g_per_cm3": 13.08, "volume_Å3_per_atom": 14.51, "magnetic_order": "none", "formation_energy_with_spin_orbit_eV_per_atom": -0.32, "band_gap_with_spin_orbit_eV": 0.0, "states_at_fermi_level_with_spin_orbit_per_eV_per_atom": 0.42, "dimensions_of_bonding": 3, "is_polar": false, "nearest_neighbours_Å": {"Pd–Pd": 2.73, "Ta–Cu": 2.73}, "neighbours": {"Ta": "4 Cu at 2.73 Å and 8 Pd at 2.74 Å [cuboctahedron]", "Pd": "4 Pd at 2.73 Å, 4 Ta at 2.74 Å and 4 Cu at 2.74 Å [cuboctahedron]", "Cu": "4 Ta at 2.73 Å and 8 Pd at 2.74 Å [cuboctahedron]"}, "shortest_distances_of_other_pairs_Å": {"Ta–Ta": 3.87, "Cu–Cu": 3.87}, "lowest_mixture_of_other_formulas": [{"formula": "TaPd2", "space_group": "Immm", "share_of_atoms": 0.75, "formation_energy_eV_per_atom": -0.456, "structure_is_from": "the Materials Project"}, {"formula": "Cu", "share_of_atoms": 0.25}], "energy_above_that_mixture_meV_per_atom": 26}, "notes_on_the_results": {"notes": ["No lower state came from starting with parallel or opposed spins. The first, coarse run had moments, which died in the relaxation."]}, "run_times": {"relaxation_and_ground_state": ["The learned potential PET-MAD, first guess at the structure, which DFT may not use (4 atoms): 10 s on 4 vCPUs (AMD EPYC).", "r²SCAN single point, 8 runs: from 6 s (4 atoms, 600 k-points, light settings) to 21 s (8 atoms, 300 k-points, spin-polarised, light settings) on 4 vCPUs (AMD EPYC), summing to 84 s.", "r²SCAN relaxation, 2 runs (4 atoms, 800 k-points, spin-polarised, 5 steps): 16 to 20 s each on 4 vCPUs (AMD EPYC).", "r²SCAN relaxation (4 atoms, 3,456 k-points, 4 steps): 10 s on 16 vCPUs (AMD EPYC).", "r²SCAN single point with band energies (4 atoms, 800 k-points, bands at 301 k-points): 9 s on 4 vCPUs (AMD EPYC).", "r²SCAN single point with density of states (4 atoms, 15×15×15 k-mesh): 15 s on 4 vCPUs (AMD EPYC).", "r²SCAN+SOC single point with density of states (4 atoms, 15×15×15 k-mesh): 21 s on 16 vCPUs (AMD EPYC).", "Together these used 19 vCPU-minutes."]}}